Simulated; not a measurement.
{"formula": "NbAu8", "space_group": "I4/mmm", "property": "Bader charges", "method": {"name": "r²SCAN, with Bader's analysis of the density", "program": "our DFT code", "known_error": "In our tests on over 100 crystals, our DFT code's and VASP's mean charges of an element differed by 0.01 e in the median, and by about 0.3 e at most, in perchlorates, where our DFT code's match a calculation with all the electrons."}, "notes": ["Sites are numbered by element in the order of the structure's list, and are given only where an element's atoms differ by 0.05 e or more.", "A Bader charge is not an oxidation state: in a salt it's usually smaller, and in an alloy it also counts how the atoms share the space.", "Our own script averages the atoms' charges, and gives any maximum of the density on a bond between two like atoms of a non-metal or metalloid to those atoms.", "Electrons between the atoms, as in an electride, count as an atom's unless the density has a maximum there.", "The values leave out spin–orbit coupling."], "structure": {"cell": {"a": 10.574, "c": 2.863}, "sites": [["Nb", "2a", 0, 0, 0], ["Au", "8h", 0.3352, 0.3352, 0], ["Au", "8i", 0.3339, 0, 0]], "relaxed_in": "r²SCAN", "starting_structure": "a calculated one from the Alexandria database"}, "values": {"mean_charges_e": {"Nb": 1.29, "Au": -0.16}, "charges_of_unlike_sites_e": {"Au1": -0.31, "Au2": -0.01}, "mean_basin_volumes_Å3": {"Nb": 14.1, "Au": 18.2}}, "ground_state": {"method": "r²SCAN", "program": "our DFT code", "energy_above_hull_meV_per_atom": 73, "magnetic_order": "none"}, "run_times": {"this_property": ["Our DFT code, r²SCAN single point with Bader charges (9 atoms, 648 k-points): 31 s on 4 vCPUs (Intel Xeon)."]}}